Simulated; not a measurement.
{"step": "CH3OH* → CH2OH* + H*", "covered_by": "I*, 7 in the cell, or 6.2 a nm²", "face": "Mo(110)", "about": "Part of a network of reactions for the thermal atomic layer deposition of Mo on itself. The slab was cut from the crystal at rev-vdW-DF2's lattice (a = 3.149 Å), and is 6.7 Å thick, with its lowest 50% of atoms held. In rev-vdW-DF2's tests of this slab with Cl, CO and an adatom, a finer k-mesh than the energies' moved an energy of adsorption by up to 0.03 eV (1.5%), a wider cell (where the site was the same) by 0.02 eV (0.8%), and more held layers by 0.02 eV (0.9%), where the percentages are of those energies' mean size. ", "method": "Plane-wave PAW DFT in our DFT code. rev-vdW-DF2 made the structures and vibrations, from starts that learned potentials proposed, and r²SCAN+rVV10, optB88-vdW and RPBE are single points on those structures. optB88-vdW is close kin to rev-vdW-DF2, so their agreement shows little. RPBE has no dispersion, so it binds large fragments too weakly, to the slab and to each other. A star marks what is adsorbed. Energies are electronic, with no zero-point energy unless they say so. PET-MAD ran with D3 dispersion. The slab is Mo64, with its lowest 32 atoms held, in a cell of 1.12 nm² by 25 Å, with a dipole correction. Its k-mesh is 2×2 shifted for structures and 3×3 for energies, which are extrapolated from a Gaussian smearing of 0.2 eV. Each energy had a search for lower electronic states. rev-vdW-DF2's also tested for a magnet, and the other methods have spin only where it found one. In a bond or a structure the slab's atoms are marked (s) and the layer's (l), and z is from the slab's highest atom under the layer alone. Atoms count as bonded within 1.22 times the sum of their covalent radii plus 0.1 Å, and hollows of different stacking aren't told apart. Wavenumbers are with the slab held still, so by the reduced mass the stretch of a bond to one of its atoms is too low, by up to about half where that atom is much the lighter. The layer is held still too, so the stretch of a heavy atom's bond to one of its light atoms can be several times too low. The layer's copies are spectators, and whatever the equation names is added to them. Every structure has that same count, which stay whole on the slab but are arranged anew, and its energy is taken against the layer alone, as its own search arranged it, which needn't be the lowest way. What is added can squeeze the spectators into the rest of a small cell, which can cost more than on a wide face at this coverage. Only a metal atom that is added, bare or in a complex, may bond to spectators, and not if one of its ligands is their like. Any other bond to one counts as another species, and so as another step. Whether such a layer would form, or last at a process's temperature, isn't tested here. Each reactant and product is at its lowest found, in a cell of its own with the whole layer.", "the_layer_alone_in_rev-vdW-DF2": {"copies_by_their_bonds": {"I to 3 Mo": 6, "I to 4 Mo": 1}}, "search": "The learned potential PET-MAD began 18 scans and 40 guesses with the bonds half made, tried tops in 112 further arrangements of the spectators, and refined the lowest. DFT tried 3 of its lowest paths, and a lower one may exist. Moves between sites, of the spectators too, are taken to be faster than the step.", "known_errors": ["Against 15 barriers of small molecules on Ru, Rh, Ir and NiAl, derived from measurements (three are those of functionals that match molecular beams, one of them RPBE), the mean absolute error was 0.41 eV (46% of the mean size) in rev-vdW-DF2, 0.50 (55%) in r²SCAN+rVV10, 0.35 (39%) in optB88-vdW and 0.16 (18%) in RPBE. On average rev-vdW-DF2 put the 7 from the gas 0.56 eV (77%) too low, the 5 splittings on the surface 0.29 eV (31%) too low and the 3 recombinations 0.28 eV (22%) too high. In rev-vdW-DF2, 29 differences between them of over 0.2 eV (0.87 on average) were 58% off, and 86% had the right sign. So rev-vdW-DF2 missed our pass mark (0.2 eV and 25%, with differences under 50% off and 85% right in sign). RPBE met it. Trends between faces are barely tested. No measured case had a halogen, a precursor or a large ligand, or was on Mo or a silicide.", "That check is of clean faces. Among spectators only two values were checked, water's binding among O on Ru and CO's barrier to burning among O on Rh (with 0.44 of a layer, against the measured 0.5), and the mean absolute error was 0.18 eV (20% of the mean size) in rev-vdW-DF2, 0.33 (37%) in r²SCAN+rVV10, 0.18 (21%) in optB88-vdW and 0.27 (30%) in RPBE. These are too few for a pass.", "A lower arrangement may exist. A fragment that is no step's reactant has seldom had such a start.", "Of 161 random states and tops on covered faces, a search twice as long from another seed found one lower by over 0.1 eV for 29 (18%), by 1.12 eV at most, and only a higher one for 25. It found one for 1 of the 2 that had none.", "In 14 random cases with no spin in the narrower cells, VASP's r²SCAN+rVV10 gave the saddles' heights over their two ends within 0.008 eV of this program's on average (1.0% of their mean size), and 0.04 eV at worst."], "outcome": "The top is a saddle that was converged on DFT's forces, with a negative curvature along its mode. DFT relaxations from its two sides gave the structures before and after it. Those could stop at 0.05 eV/Å, so either may be a shelf and no true minimum.", "top_above_the_reactants_eV": {"covered": {"rev-vdW-DF2": 1.09, "r²SCAN+rVV10": 1.13, "optB88-vdW": 1.2, "RPBE": 1.34, "range": "0.25 eV, 21% of their mean size (0.11 eV without RPBE)"}, "clean": {"rev-vdW-DF2": 0.69, "r²SCAN+rVV10": 0.72, "optB88-vdW": 0.78, "RPBE": 0.91}}, "top_above_the_free_molecule_eV": {"covered": {"rev-vdW-DF2": 0.57, "r²SCAN+rVV10": 0.52, "optB88-vdW": 0.62, "RPBE": 1.72, "range": "1.20 eV, 140% of their mean size (0.10 eV without RPBE)", "signs": "agree"}, "clean": {"rev-vdW-DF2": -0.15, "r²SCAN+rVV10": -0.25, "optB88-vdW": -0.09, "RPBE": 0.63}}, "top_above_the_products_eV": {"covered": {"rev-vdW-DF2": 0.99, "r²SCAN+rVV10": 1.09, "optB88-vdW": 1.02, "RPBE": 0.94, "range": "0.15 eV, 15% of their mean size (0.10 eV without RPBE)"}, "clean": {"rev-vdW-DF2": 1.25, "r²SCAN+rVV10": 1.38, "optB88-vdW": 1.25, "RPBE": 1.17}}, "reaction_energy_eV": {"covered": {"rev-vdW-DF2": 0.09, "r²SCAN+rVV10": 0.04, "optB88-vdW": 0.18, "RPBE": 0.39, "range": "0.35 eV, 200% of their mean size (0.14 eV without RPBE)", "signs": "agree"}, "clean": {"rev-vdW-DF2": -0.56, "r²SCAN+rVV10": -0.66, "optB88-vdW": -0.47, "RPBE": -0.26}}, "rise_of_the_top_from_the_clean_face_eV": {"rev-vdW-DF2": 0.71, "r²SCAN+rVV10": 0.77, "optB88-vdW": 0.71, "RPBE": 1.09, "range": "0.38 eV, 46% of their mean size (0.06 eV without RPBE)", "signs": "agree"}, "rates": {"about": "By transition-state theory, at kT/h over the highest in free energy of the top and the two sides, with no tunnelling, diffusion or count of equivalent paths. Where two fragments meet, a constant is per site, and is to be multiplied by both coverages. The adsorbate's atoms vibrate harmonically on a rigid slab, with imaginary modes and those under 50 cm⁻¹ raised to that, which understates the entropy of what is loosely bound. They leave out the layer's own vibrations and the entropy of its arrangements.", "°C": [200, 300, 400], "forward": {"rev-vdW-DF2_zero_point_change_to_the_top_eV": -0.16, "rev-vdW-DF2_prefactor_over_the_top_at_300_°C_per_s": "1.1e+12", "log10_rate_constant_per_s": {"rev-vdW-DF2": [2.2, 3.9, 5.1], "r²SCAN+rVV10": [1.7, 3.5, 4.8], "optB88-vdW": [0.9, 2.9, 4.3], "RPBE": [-0.5, 1.7, 3.3], "range": [2.7, 2.2, 1.8], "range_without_RPBE": [1.3, 1.0, 0.8]}}, "backward": {"rev-vdW-DF2_zero_point_change_to_the_top_eV": -0.04, "rev-vdW-DF2_prefactor_over_the_top_at_300_°C_per_s": "1.1e+13", "log10_rate_constant_per_s": {"rev-vdW-DF2": [2.8, 4.6, 5.9], "r²SCAN+rVV10": [1.8, 3.8, 5.2], "optB88-vdW": [2.6, 4.4, 5.8], "RPBE": [3.3, 5.1, 6.3], "range": [1.5, 1.3, 1.1], "range_without_RPBE": [1.0, 0.8, 0.7]}}, "from_the_gas": {"about": "Of an ideal gas that is trapped at every collision, and then either leaves or takes this step, on 15 sites a nm². It assumes a free way to where the path begins, which may be a ready hole in the layer, so the real chance may be orders of magnitude lower.", "collisions_per_site_and_s_at_10_Pa": [14000.0, 13000.0, 12000.0], "log10_chance_per_collision_if_the_way_in_is_free": {"rev-vdW-DF2": [-9.7, -8.8, -8.0], "r²SCAN+rVV10": [-9.2, -8.3, -7.7], "optB88-vdW": [-10.2, -9.2, -8.4], "RPBE": [-22.0, -18.9, -16.7], "range": [12.8, 10.6, 9.0], "range_without_RPBE": [1.0, 0.9, 0.7]}}}, "in_rev-vdW-DF2": {"apart": {"CH3OH*": "O to 1 Mo", "CH2OH*": "C to 1 Mo; O to 1 Mo", "H*": "H to 3 Mo"}, "along_the_path": {"before": {"eV_against_the_top_on_the_structures_mesh": -1.07, "parting_C1–H4_Å": 1.1, "bonded": "O to 1 Mo"}, "top": {"eV_against_the_top_on_the_structures_mesh": 0.0, "parting_C1–H4_Å": 1.47, "bonded": "C to 1 Mo; H to 1 Mo; O to 1 Mo"}, "after": {"eV_against_the_top_on_the_structures_mesh": -0.79, "parting_C1–H4_Å": 2.34, "bonded": "C to 1 Mo; H to 3 Mo; O to 1 Mo"}}, "at_the_top": {"bonds_to_the_slab_Å": {"C1–Mo(s)": [2.46], "H4–Mo(s)": [1.84], "O5–Mo(s)": [2.24]}, "own_bonds_Å": {"C1–H2": 1.09, "C1–H3": 1.1, "C1–O5": 1.44, "O5–H6": 0.99}, "bader_charge_e": -0.37, "bader_charges_e": {"C1": 0.22, "H2": 0.06, "H3": 0.04, "H4": -0.14, "O5": -1.11, "H6": 0.56}, "work_function_eV": {"the_layer_alone": 4.12, "with_it": 3.98}, "wavenumbers_cm-1": "1101i 141 211 243 285 378 488 680 710 930 1064 1153 1272 1369 1633 2934 3031 3399", "to_the_nearest_spectators_Å": ["H6–I(l) 2.66", "H2–I(l) 2.80", "H6–I(l) 3.19"], "structure_Å": "C1 0.00 0.00 2.25; H2 0.87 0.60 2.54; H3 -0.75 0.04 3.06; H4 -1.10 0.18 1.28; O5 0.49 -1.34 2.07; H6 -0.19 -2.01 2.31; Mo(s) -0.08 1.10 0.05; Mo(s) 0.84 -1.46 -0.14; I(l) -0.01 -4.67 2.30; I(l) 3.65 0.47 2.25; I(l) -3.38 -2.05 2.24"}}, "notes": ["In RPBE the reactant lies above the free molecule at this structure, so barriers and rates from that state mean little there."], "run_times": ["a search for a fragment's layers with the learned potential PET-MAD (74 atoms): 528 s on 16 vCPUs (AMD EPYC).", "anneals by molecular dynamics, and relaxations with a learned potential, and not DFT (71 atoms): 73 s on one shared H100.", "relaxations with a learned potential, and not DFT (71 atoms): 1 s on one shared H100.", "rev-vdW-DF2 relaxation of a slab in our DFT code, 4 runs (71 atoms): 49 to 97 s each on 16 vCPUs (AMD EPYC).", "rev-vdW-DF2 single point on a slab in our DFT code, with a search for lower electronic states, 4 runs (71 to 77 atoms): 24 to 817 s each on 16 vCPUs (AMD EPYC, Intel Xeon).", "a search for a fragment's poses with the learned potential PET-MAD (70 atoms): 112 s on 16 vCPUs (AMD EPYC).", "a search for a step's saddles with the learned potential PET-MAD, 2 runs (70 to 77 atoms): 476 to 1,094 s each on 16 vCPUs (AMD EPYC, Intel Xeon).", "a search for a fragment's poses among spectators with the learned potential PET-MAD (77 atoms): 265 s on 16 vCPUs (AMD EPYC).", "rev-vdW-DF2 search for a saddle and its ends in our DFT code, with the learned potential PET-MAD choosing the steps (77 atoms): 1,063 s on 16 vCPUs (Intel Xeon).", "r²SCAN+rVV10 single point on a slab in our DFT code, with a search for lower electronic states, 2 runs (71 to 77 atoms): 271 to 635 s each on 16 vCPUs (AMD EPYC, Intel Xeon).", "optB88-vdW single point on a slab in our DFT code, with a search for lower electronic states, 2 runs (71 to 77 atoms): 50 to 64 s each on 16 vCPUs (AMD EPYC).", "RPBE single point on a slab in our DFT code, with a search for lower electronic states, 2 runs (71 to 77 atoms): 38 to 42 s each on 16 vCPUs (AMD EPYC).", "rev-vdW-DF2 force constants of an adsorbate by finite differences in our DFT code (77 atoms): 621 s on 16 vCPUs (AMD EPYC)."]}